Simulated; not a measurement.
{"formula": "CoAsO2Cl", "space_group": "P2_1/m", "property": "Bader charges", "method": {"name": "r²SCAN+U (U = 2.3 eV on Co), with Bader's analysis of the density", "program": "our DFT code", "known_error": "In our tests on over 100 crystals, our DFT code's and VASP's mean charges of an element differed by 0.01 e in the median, and by about 0.3 e at most, in perchlorates, where our DFT code's match a calculation with all the electrons."}, "notes": ["A Bader charge is not an oxidation state: in a salt it's usually smaller, and in an alloy it also counts how the atoms share the space.", "Our own script averages the atoms' charges, and gives any maximum of the density on a bond between two like atoms of a non-metal or metalloid to those atoms.", "The remaining notes are on the crystal's structure and ground state.", "In our tests on oxides, the gap in r²SCAN with a U missed measured ones by 0.5 eV on average, and was about as often too wide as too narrow.", "r²SCAN+U can choose the wrong magnetic order, or give one to a crystal that really has none."], "values": {"mean_charges_e": {"Co": 1.38, "As": 1.79, "O": -1.24, "Cl": -0.69}, "mean_basin_volumes_Å3": {"Co": 10.4, "As": 14.9, "O": 11.9, "Cl": 24.8}}, "structure": {"cell": {"a": 5.82, "b": 3.748, "c": 6.997, "beta": 104.55}, "sites": [["Co", "2e", 0.1914, 0.25, 0.44], ["As", "2e", 0.1567, 0.25, 0.9035], ["O", "2e", 0.9628, 0.25, 0.0853], ["O", "2e", 0.9785, 0.25, 0.65], ["Cl", "2e", 0.5422, 0.25, 0.3213]], "relaxed_in": "r²SCAN+U (U = 2.3 eV on Co)", "starting_structure": "a calculated one from the Open Quantum Materials Database"}, "ground_state": {"method": "r²SCAN+U", "program": "our DFT code", "energy_above_hull_meV_per_atom": 88, "magnetic_order": "antiferromagnetic"}, "run_times": {"this_property": ["Our DFT code, r²SCAN+U single point with Bader charges (20 atoms, 144 k-points, spin-polarised): 64 s on 16 vCPUs (Intel Xeon)."]}}